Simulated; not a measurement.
{"formula": "RbCdZrF7", "space_group": "Cmcm", "property": "lattice thermal conductivity", "of": {"temperature_K": 300}, "method": {"name": "harmonic phonons by finite displacements in r²SCAN", "program": "Our DFT code for the forces and phonopy 4.13 for the interpolation, with our own scripts for the force constants and sums", "known_error": "In our tests of r²SCAN, 11 of 136 crystals with a measured structure had an imaginary mode, and in 7 crystals whose lowest mode was at 20i to 73i cm⁻¹, VASP's lay within 9 cm⁻¹ of it."}, "notes": ["Wavevectors q are in the reciprocal axes of the conventional cell.", "The remaining notes are on the crystal's structure and ground state.", "The gap of a halide in r²SCAN is typically 25 to 35% too narrow, by our tests."], "caution": "Some of these results are doubtful; see the notes after them.", "values": {"conductivity_W_per_m_K": null}, "structure": {"cell": {"a": 6.825, "b": 11.088, "c": 8.524}, "sites": [["Rb", "4a", 0, 0, 0], ["Cd", "4c", 0, 0.3082, 0.25], ["Zr", "4c", 0, 0.6939, 0.25], ["F", "4c", 0, 0.51, 0.25], ["F", "8f", 0, 0.2948, 0.5132], ["F", "8g", 0.1775, 0.8498, 0.25], ["F", "8g", 0.2047, 0.1419, 0.25]], "relaxed_in": "r²SCAN", "starting_structure": "a calculated one from the Materials Project"}, "ground_state": {"method": "r²SCAN", "program": "our DFT code", "energy_above_hull_meV_per_atom": 2, "magnetic_order": "none"}, "notes_on_the_results": {"notes": ["No conductivity was calculated, since the Boltzmann equation needs every phonon to be real.", "There are imaginary modes at 5 of the 6 wavevectors that were calculated. The lowest calculated mode is 45i cm⁻¹ at q = (1/2, 1/2, 0). It has 90% of its kinetic energy on F. F moves furthest. So the crystal would distort at 0 K, unless zero-point motion prevents it. Heat can make such a structure stable, which harmonic phonons can't show."]}, "run_times": {"this_property": ["Our DFT code, r²SCAN single point (20 atoms, 48 k-points): 18 s on 4 vCPUs (AMD EPYC).", "Our DFT code, r²SCAN single point, 89 runs: from 6 s (20 atoms, 48 k-points) to 39 s (40 atoms, 24 k-points) on 16 vCPUs, summing to 27 min.", "Our DFT code, r²SCAN DFPT permittivity and Born charges with their ground state (20 atoms, 36 k-points, further k-points of its own for the field's response): 24 s on 16 vCPUs (AMD EPYC).", "phonopy, phonon spectrum and thermal properties from given force constants (20 atoms): 5 s on 4 vCPUs (AMD EPYC).", "phonopy, phonon density of states from given force constants (20 atoms): 3 s on 4 vCPUs (AMD EPYC).", "Together these used 7.3 vCPU-hours."]}}